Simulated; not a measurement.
{"material": "amorphous SiO₂/largely crystalline HfO₂ with an oxide layer of 50% Ba and 50% Nd", "family": "dipole layers between amorphous silica and largely crystalline hafnia", "design": {"dopant": "Ba", "codopant": "Nd", "share": 50}, "added_cations_1e14_per_cm2": {"Ba": 3.63, "Nd": 3.63}, "method": "Learned potentials made this structure. NEP89 quenched the two films, and PET-MAD relaxed them, and then, with every mass set to 25 u, melted the middle of the stack at 5000 K, held it at 3200 K for 4.5 ps, cooled it to 1400 K in 9 ps and then to 100 K, and relaxed it. r²SCAN in our DFT code at 500 eV (PAW, Γ point, dipole correction) then relaxed it for up to 12 steps, towards 0.12 eV/Å. Atoms tagged 0 stayed where the potentials put them, and those tagged 2 moved as one body. The undoped stacks' and crystalline oxides' values were calculated beforehand in our DFT code, with the same PAW files. A threshold shift is the vacuum step of a blank, which is the same stack with a layer of HfO₂, less this stack's. The learned potential is poor for open 4f shells, so it melted La in place of Nd, and only the DFT relaxation tells the two apart. There Nd is trivalent, with its 4f electrons held in the core, so their levels are left out of the gap.", "check_against_measurements": "This method missed its check: for six elements, differences between mean shifts were 0.32 V off, where 0.25 was allowed and predicting no change gives 0.44. That supports a large change's direction, and not its size. The other quantities are unchecked. No measured shift was compared for Ba. No measured shift was compared for Nd.", "limits": "There is no silicon channel, gate metal or fixed charge, and the layer was put at the interface by hand. The potentials have no explicit long-range electrostatics. PET-MAD's energies favour large dipoles more than r²SCAN's do, so it probably exaggerates differences between layers. The slab's free faces can set its gap. The melt's height is fixed by an assumed volume for each oxide, which the added thickness mostly repeats.", "note": "This is one small glass. Its step scatters from glass to glass by 0.6 to 1.2 V, depending on the layer, so only the mean of many is a prediction. A state's shares are as our DFT code divides it among the atoms, and another division would give other shares.", "caution": "Some of these results are doubtful; see the notes after them.", "zero_of_the_shifts": "The blank only adds HfO₂ to HfO₂, which should shift nothing, yet its vacuum step lies 0.26 ± 0.05 V from that of the stack with no layer, for an unknown cause. So the zero of these shifts is unsure by about that much, and those from the blank were mostly more negative than the measured ones.", "threshold_shift_of_all_cells_V": {"mean": -1.04, "standard_error": 0.076, "cells": 128, "mean_from_the_stack_with_no_layer": -0.775}, "r2SCAN": {"vacuum_step_hafnia_less_silica_eV": 0.011, "slab_gap_eV": 3.863, "highest_filled_state_shares": {"O": 0.94, "Si": 0.0, "Hf": 0.05, "Nd": 0.0, "Ba": 0.0}, "lowest_empty_state_shares": {"O": 0.68, "Si": 0.16, "Hf": 0.03, "Nd": 0.09, "Ba": 0.04}, "threshold_shift_V": -1.596, "largest_force_left_eV_per_angstrom": 0.27, "dopants": {"Ba": {"effective_coordination_number": 5.63, "oxygen_bond_angstrom": 2.702, "share_of_its_oxygens_on_Si": 0.52, "share_of_its_oxygens_on_Hf": 0.43}, "Nd": {"effective_coordination_number": 5.15, "oxygen_bond_angstrom": 2.356, "share_of_its_oxygens_on_Si": 0.42, "share_of_its_oxygens_on_Hf": 0.53}}, "Si_O_Si_bridges": 44, "oxygens_on_one_Si": 8, "O_O_bonds": 0}, "structure_from_the_learned_potentials": {"cell_angstrom": [10.5, 10.5, 30.0], "elements": "O O Si O O O O Si O O O Si O O O Si O Si Si O O O O O O O Si O Si Si O O O Si O O Si O Si O Si O O O O Si O O Si O Si O O O O Si O O Si O O Si Si O O Si Si O Si Si O O O Hf O Hf O Hf Hf Hf Hf Hf O O O O O Hf O O O O O O O Hf O Hf O Hf O Hf O O Hf O Hf O Hf O O O Hf O O O O Hf O O O O O Hf O Hf Hf O O O Hf O Hf O O O O Hf O Hf O O O O Nd O O O Ba O O Nd Nd O O O Nd Ba Ba O O Ba", "tags": "011101100111100111110100110110010101000001100110000011000111101100001101111222121222221211121211222122211122121111222122121211211211111122222121111111111111111111", "positions_angstrom": [[8.967, 6.445, 8.521], [10.056, 6.936, 12.336], [2.62, 3.045, 11.94], [4.98, 6.749, 10.11], [9.405, 0.626, 8.407], [7.455, 7.046, 13.228], [9.284, 4.934, 10.67], [9.169, 3.607, 6.652], [5.308, 5.463, 5.693], [7.46, 4.471, 12.551], [0.263, 8.938, 15.242], [8.674, 7.657, 12.285], [2.758, 6.32, 11.639], [7.286, 8.563, 8.284], [1.901, 3.538, 7.934], [1.015, 0.352, 12.245], [8.287, 0.146, 10.804], [2.059, 4.386, 9.309], [9.566, 10.364, 9.83], [2.946, 9.496, 10.101], [4.008, 9.13, 7.773], [3.668, 4.658, 9.407], [6.119, 5.39, 8.126], [0.86, 5.498, 9.194], [4.542, 0.236, 11.826], [7.28, 1.348, 13.133], [3.455, 10.267, 8.769], [8.922, 2.556, 11.456], [3.456, 9.508, 11.626], [6.698, 5.622, 6.574], [3.082, 10.198, 5.611], [0.347, 0.203, 10.786], [2.336, 0.606, 7.945], [9.715, 9.78, 14.397], [7.866, 4.524, 6.227], [1.948, 1.632, 12.314], [9.377, 0.523, 6.78], [7.292, 7.122, 6.218], [1.704, 3.716, 6.331], [3.676, 7.601, 5.478], [1.979, 0.696, 6.35], [2.117, 9.639, 12.546], [4.371, 8.275, 12.138], [3.804, 6.419, 7.658], [4.608, 0.813, 9.292], [6.643, 5.641, 13.33], [6.44, 1.905, 10.723], [8.884, 2.026, 6.327], [8.414, 7.812, 9.195], [9.402, 3.874, 8.237], [4.685, 5.792, 8.849], [0.396, 0.261, 6.202], [1.721, 3.633, 10.715], [2.749, 3.861, 13.3], [2.661, 4.949, 5.768], [9.754, 5.168, 9.142], [0.123, 4.007, 5.969], [9.94, 4.123, 13.3], [7.739, 1.475, 11.605], [5.209, 5.841, 12.593], [7.957, 7.69, 10.79], [7.172, 8.71, 6.65], [8.971, 4.081, 12.01], [4.096, 2.7, 11.329], [8.358, 9.813, 6.281], [4.127, 9.036, 6.157], [3.829, 6.07, 6.075], [2.122, 2.226, 5.774], [4.278, 6.7, 11.586], [4.92, 1.448, 10.746], [5.762, 9.239, 5.984], [9.688, 8.816, 9.371], [5.596, 1.896, 18.649], [7.444, 3.064, 18.891], [5.087, 0.433, 15.47], [3.827, 9.38, 22.988], [0.326, 5.499, 24.467], [2.074, 1.543, 24.091], [3.885, 8.603, 19.02], [7.323, 4.136, 22.998], [5.719, 5.639, 20.417], [2.076, 6.796, 24.096], [9.065, 5.546, 22.516], [7.327, 7.944, 24.522], [9.063, 0.295, 22.504], [0.325, 7.942, 24.518], [3.838, 9.679, 20.861], [0.325, 4.133, 22.993], [7.328, 9.632, 20.89], [6.863, 8.31, 17.001], [3.881, 1.699, 20.537], [5.578, 8.266, 22.707], [5.768, 4.515, 18.69], [2.074, 5.545, 22.512], [0.281, 4.285, 20.838], [1.836, 5.742, 20.449], [7.322, 2.691, 24.52], [7.324, 9.382, 22.988], [9.072, 3.02, 22.704], [9.031, 5.774, 20.318], [9.074, 8.266, 22.704], [0.324, 9.381, 22.989], [7.319, 0.249, 24.462], [0.344, 1.669, 20.55], [7.314, 8.293, 19.232], [0.353, 9.729, 20.818], [9.071, 1.545, 24.09], [5.573, 3.019, 22.706], [2.062, 0.535, 20.35], [5.576, 5.548, 22.514], [2.14, 2.256, 18.797], [3.813, 8.053, 17.068], [4.015, 3.11, 19.007], [5.636, 9.772, 18.907], [3.826, 0.246, 24.461], [2.076, 3.016, 22.701], [0.325, 2.689, 24.513], [9.143, 0.393, 20.327], [5.572, 0.296, 22.502], [3.825, 7.94, 24.518], [7.286, 4.33, 20.782], [2.075, 8.266, 22.704], [7.338, 6.891, 20.798], [5.576, 6.795, 24.1], [8.626, 6.9, 18.652], [1.901, 4.323, 16.732], [5.573, 1.542, 24.091], [8.721, 9.703, 18.721], [3.853, 4.473, 20.644], [0.317, 0.248, 24.46], [5.616, 0.602, 20.44], [8.672, 0.142, 15.312], [0.219, 3.053, 19.102], [7.373, 1.666, 20.438], [0.241, 6.854, 20.316], [9.158, 1.795, 18.692], [7.322, 5.499, 24.478], [9.074, 6.796, 24.1], [3.822, 2.688, 24.52], [3.825, 4.132, 22.994], [2.072, 0.293, 22.508], [1.568, 4.884, 18.587], [3.825, 5.498, 24.47], [5.515, 7.169, 19.091], [9.134, 2.544, 15.237], [0.392, 3.045, 16.656], [3.753, 3.662, 16.921], [2.312, 9.894, 18.65], [2.688, 10.086, 15.995], [6.341, 5.258, 14.852], [3.118, 7.094, 19.974], [5.599, 6.504, 16.836], [6.812, 0.22, 16.997], [7.473, 2.652, 16.729], [0.033, 0.472, 13.533], [8.854, 9.072, 13.148], [1.259, 5.837, 13.313], [0.162, 8.118, 17.92], [6.279, 9.575, 13.676], [1.68, 5.818, 15.573], [9.067, 4.329, 18.847], [5.067, 2.9, 14.603]]}, "structure_after_r2SCAN": {"cell_angstrom": [10.5, 10.5, 30.0], "elements": "O O Si O O O O Si O O O Si O O O Si O Si Si O O O O O O O Si O Si Si O O O Si O O Si O Si O Si O O O O Si O O Si O Si O O O O Si O O Si O O Si Si O O Si Si O Si Si O O O Hf O Hf O Hf Hf Hf Hf Hf O O O O O Hf O O O O O O O Hf O Hf O Hf O Hf O O Hf O Hf O Hf O O O Hf O O O O Hf O O O O O Hf O Hf Hf O O O Hf O Hf O O O O Hf O Hf O O O O Nd O O O Ba O O Nd Nd O O O Nd Ba Ba O O Ba", "tags": "011101100111100111110100110110010101000001100110000011000111101100001101111222121222221211121211222122211122121111222122121211211211111122222121111111111111111111", "positions_angstrom": [[8.967, 6.445, 8.521], [10.328, 6.958, 11.855], [2.552, 3.003, 11.989], [4.972, 6.699, 10.141], [9.405, 0.626, 8.407], [7.918, 6.558, 13.114], [9.26, 4.847, 10.626], [9.169, 3.607, 6.652], [5.308, 5.463, 5.693], [7.342, 4.166, 12.199], [0.34, 8.51, 14.813], [8.862, 7.424, 12.08], [2.87, 6.021, 11.78], [7.286, 8.563, 8.284], [1.901, 3.538, 7.934], [0.992, 0.271, 12.176], [8.219, -0.01, 10.685], [2.057, 4.378, 9.319], [9.56, 10.309, 9.785], [2.919, 9.478, 10.07], [4.008, 9.13, 7.773], [3.669, 4.64, 9.383], [6.119, 5.39, 8.126], [0.86, 5.498, 9.194], [4.528, 0.174, 11.809], [7.396, 1.112, 13.06], [3.455, 10.267, 8.769], [8.958, 2.348, 11.3], [3.427, 9.473, 11.593], [6.698, 5.622, 6.574], [3.082, 10.198, 5.611], [0.333, 0.152, 10.721], [2.336, 0.606, 7.945], [9.757, 9.455, 14.171], [7.866, 4.524, 6.227], [1.9, 1.56, 12.245], [9.377, 0.523, 6.78], [7.292, 7.122, 6.218], [1.704, 3.716, 6.331], [3.676, 7.601, 5.478], [1.979, 0.696, 6.35], [2.098, 9.589, 12.505], [4.26, 8.197, 12.092], [3.804, 6.419, 7.658], [4.608, 0.813, 9.292], [6.827, 5.348, 13.169], [6.41, 1.842, 10.754], [8.884, 2.026, 6.327], [8.414, 7.812, 9.195], [9.402, 3.874, 8.237], [4.685, 5.792, 8.849], [0.396, 0.261, 6.202], [1.722, 3.614, 10.722], [2.516, 3.721, 13.422], [2.661, 4.949, 5.768], [9.754, 5.168, 9.142], [0.123, 4.007, 5.969], [9.826, 4.005, 13.159], [7.736, 1.306, 11.516], [5.416, 6.0, 12.667], [7.913, 7.577, 10.734], [7.172, 8.71, 6.65], [8.916, 3.871, 11.846], [4.066, 2.668, 11.425], [8.358, 9.813, 6.281], [4.127, 9.036, 6.157], [3.829, 6.07, 6.075], [2.122, 2.226, 5.774], [4.309, 6.604, 11.636], [4.882, 1.424, 10.772], [5.762, 9.239, 5.984], [9.708, 8.774, 9.32], [5.382, 1.267, 18.076], [7.246, 2.442, 18.316], [5.154, -0.09, 15.097], [3.664, 8.641, 22.337], [0.162, 4.76, 23.817], [1.911, 0.805, 23.44], [3.716, 7.93, 18.354], [7.16, 3.397, 22.347], [5.569, 4.954, 19.78], [1.912, 6.057, 23.445], [8.902, 4.807, 21.865], [7.164, 7.205, 23.872], [8.9, -0.443, 21.854], [0.162, 7.203, 23.868], [3.679, 8.948, 20.208], [0.162, 3.394, 22.342], [7.173, 8.917, 20.256], [6.76, 7.745, 16.36], [3.673, 1.016, 19.95], [5.415, 7.527, 22.056], [5.591, 3.883, 18.054], [1.911, 4.806, 21.862], [0.138, 3.553, 20.17], [1.696, 4.984, 19.801], [7.159, 1.952, 23.87], [7.161, 8.643, 22.337], [8.908, 2.281, 22.053], [8.89, 5.067, 19.671], [8.911, 7.527, 22.053], [0.161, 8.642, 22.338], [7.156, -0.49, 23.811], [0.159, 0.953, 19.883], [7.178, 7.602, 18.621], [0.18, 9.005, 20.178], [8.908, 0.806, 23.439], [5.41, 2.28, 22.056], [1.873, -0.196, 19.716], [5.413, 4.809, 21.863], [1.983, 1.364, 18.136], [3.743, 7.54, 16.372], [3.751, 2.428, 18.405], [5.485, 9.124, 18.279], [3.663, -0.493, 23.81], [1.913, 2.278, 22.05], [0.162, 1.95, 23.862], [8.977, -0.308, 19.697], [5.409, -0.442, 21.852], [3.662, 7.202, 23.867], [7.123, 3.62, 20.141], [1.912, 7.527, 22.053], [7.188, 6.175, 20.17], [5.413, 6.056, 23.45], [8.463, 6.204, 18.023], [1.775, 3.724, 16.03], [5.41, 0.803, 23.44], [8.574, 9.012, 18.102], [3.691, 3.797, 20.036], [0.154, -0.49, 23.81], [5.408, -0.075, 19.818], [8.692, -0.304, 15.122], [0.074, 2.317, 18.412], [7.197, 0.943, 19.775], [0.099, 6.1, 19.666], [8.948, 1.104, 18.012], [7.159, 4.76, 23.827], [8.911, 6.058, 23.449], [3.659, 1.95, 23.869], [3.662, 3.394, 22.344], [1.909, -0.445, 21.857], [1.622, 3.954, 17.999], [3.662, 4.76, 23.819], [5.338, 6.533, 18.512], [8.955, 2.103, 14.837], [0.301, 2.433, 16.114], [3.572, 2.947, 16.315], [2.117, 9.16, 18.04], [2.668, 9.861, 15.636], [6.56, 4.755, 14.612], [2.816, 6.366, 19.069], [5.453, 5.99, 16.276], [6.854, -0.33, 16.66], [7.211, 2.101, 16.198], [-0.013, 0.294, 13.442], [8.903, 8.848, 12.895], [1.105, 5.735, 13.227], [0.121, 7.375, 17.324], [6.354, 9.044, 13.49], [1.29, 5.492, 15.447], [8.936, 3.631, 18.199], [5.218, 2.362, 14.422]]}, "notes_on_the_results": {"known_limit": "Where our DFT code holds a lanthanide's 4f shell in the core, it uses pslibrary's PAW files with an added f projector. That projector was set by agreement with VASP, so a repeat in VASP isn't wholly independent. "}, "run_times": ["melt and quench of 2 cells with the learned potential PET-MAD, 64 runs (162 atoms): 2,136 to 4,537 s each on 4 vCPUs (AMD EPYC, Intel Xeon).", "r²SCAN relaxation in our DFT code, 128 runs (162 atoms): 134 to 1,223 s each on 16 vCPUs (AMD EPYC, Intel Xeon).", "HSE06 single point in our DFT code, 4 runs (162 atoms): 414 to 756 s each on 16 vCPUs (AMD EPYC, Intel Xeon)."]}